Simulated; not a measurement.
{"formula": "ZnInAlO4", "space_group": "Cmcm", "property": "point defect", "of": {"defect": "Si on Al's site"}, "method": {"name": "HSE06 supercell at one k-point, with the atoms held where r²SCAN left them after a search in PBEsol, and corrected for its size", "program": "VASP 6.6.1, with our DFT code for the band gap and the permittivities, and pydefect 0.10.1 for the correction", "known_error": "Twenty donors' levels were 0.13 eV from measured ones on average, but the eight deeper than 0.1 eV were 0.3 off and the worst 1.2."}, "notes": ["Charges from +1 to −1 were calculated, in a supercell of 84 atoms whose images lie 9.7 Å apart. There, at one mean-value k-point, away from Γ, VASP relaxed eleven defect structures with PBEsol, and then, with r²SCAN, the best at each charge that the defect held. A relaxation stops, often at its first step in the second functional, once it is predicted to gain under 4 meV more in the first or 8 meV in the second, and that gain is counted. One that runs out of steps may have up to 50 meV left. The size correction (after Kumagai and Oba) uses a static permittivity of 8.0 to 18.5 by axis.", "Only the nearest neighbours are listed, so longer bonds may be left out.", "The remaining notes are on the crystal's structure and ground state.", "The gap of an oxide of Zn, Cd, In or tetravalent Sn in r²SCAN is often half the real one."], "caution": "Some of these results are doubtful; see the notes after them.", "values": {"host_band_gap_eV": 3.33, "stable_charges": [1, 0], "transition_levels": [{"charges": "+1/0", "above_valence_band_eV": 3.3, "below_conduction_band_eV": 0.03, "kind": "shallow donor"}]}, "structure": {"cell": {"a": 5.771, "b": 8.797, "c": 6.348}, "sites": [["Zn", "4c", 0, 0.3353, 0.25], ["In", "4a", 0, 0, 0], ["Al", "4c", 0, 0.6494, 0.25], ["O", "8f", 0, 0.2409, 0.5213], ["O", "8g", 0.2355, 0.5143, 0.25]], "relaxed_in": "r²SCAN", "starting_structure": "a calculated one from the Alexandria database"}, "ground_state": {"method": "r²SCAN", "program": "our DFT code", "energy_above_hull_meV_per_atom": 92, "magnetic_order": "none"}, "notes_on_the_results": {"notes": ["VASP then ran HSE06 on two of the defect's structures and on the perfect cell, with the atoms held. Those are the states that were stable in r²SCAN or might become so, and the hybrid hasn't tested any other charge. The valence-band top is the perfect cell's highest level, moved by r²SCAN's step from its k-point to the true top, and the gap of 3.3 eV is HSE06's by our DFT code.", "As the Fermi level rises through the gap, the defect's charge goes from +1 to 0. (+1/0) is shallow: no deeper state of its electron was found, and a hydrogen-like model with a calculated band mass of 0.29 free-electron masses binds it by roughly 0.034 eV. No negative state was found to be stable in the gap.", "Counting from the valence-band top, the study from r²SCAN's energies, in the same gap, has (+1/0) shallow, about 0.034 eV from the conduction-band bottom by a hydrogen-like model.", "At a charge of +1, it has 4 O at 1.63 to 1.68 Å, where Al had 4 O at 1.74 to 1.81 Å.", "In HSE06 some of the charge is in a band at a charge of 0, so that state is left out.", "At a charge of −1 the extra electrons spread widely from each of the search's usual starting structures that settled in PBEsol, whose conduction band lies too low. So four distorted starting structures were relaxed again at a k-point where that band lies 0.95 eV higher. The lowest structure that kept those electrons localised was relaxed in r²SCAN at the usual k-point, and kept them there too.", "These further numbers aren't settled. A state at a charge of 0 isn't counted, since some of the charge is in a band. If it is counted, then by HSE06's own states, at +1 and 0, (+1/0) lies 0.50 eV inside the conduction band. The energy of so spread an electron depends on the cell. At its one k-point, the perfect crystal's lowest empty level lies 0.84 eV above the conduction-band bottom, and the electron gains up to 0.14 eV by exchange with itself.", "A shallow level's depth isn't the hybrid's own, since the model takes its mass and permittivity from the study in r²SCAN. HSE06 often makes so wide a gap too narrow, by a few tenths of an eV or, in the widest, by over 2 eV, so levels may lie further from one edge or both than is given, and one just inside the true gap may be missed."]}, "run_times": {"this_property": ["Our DFT code, r²SCAN single point (14 atoms, 60 k-points): 17 s on 4 vCPUs (Intel Xeon).", "Our DFT code, HSE06 single point (14 atoms, 64 k-points): 25 s on 16 vCPUs (AMD EPYC).", "Our DFT code, r²SCAN single point with band energies (14 atoms, 180 k-points, bands at 4 k-points): 10 s on 4 vCPUs (Intel Xeon 6975P-C).", "Our DFT code, r²SCAN DFPT Γ-point phonons, permittivity and Born charges with their ground state (14 atoms, 90 k-points, further k-points of its own for the field's response): 3.3 min on 4 vCPUs (Intel Xeon Platinum 8375C).", "pydefect, finite-size charge corrections, 14 runs: 2 to 3 s each on 4 vCPUs (AMD EPYC), summing to 30 s.", "Its runs, timed or not, include those on the perfect crystal, and the semilocal search for the defect's structures."]}}